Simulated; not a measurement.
{"step": "Mo(N(CH3)2)4* + O* → Mo(CH3NCH2)(N(CH3)2)3* + OH*", "covered_by": "O*, 18 in the cell, or 10.8 a nm²", "face": "Mo(321)", "about": "Part of a network of reactions for the thermal atomic layer deposition of Mo on itself. The slab was cut from the crystal at rev-vdW-DF2's lattice (a = 3.149 Å), and is 8.2 Å thick, with its lowest 45% of atoms held. It has narrow (110) terraces, between close-packed steps. In rev-vdW-DF2's tests of this slab with Cl, CO and an adatom, a finer k-mesh than the energies' moved an energy of adsorption by up to 0.02 eV (0.9%), a wider cell (where the site was the same) by 0.010 eV (0.5%), and more held layers by 0.007 eV (0.4%), where the percentages are of those energies' mean size.", "method": "Plane-wave PAW DFT in our DFT code. rev-vdW-DF2 made the structures and vibrations, from starts that learned potentials proposed, and r²SCAN+rVV10, optB88-vdW and RPBE are single points on those structures. optB88-vdW is close kin to rev-vdW-DF2, so their agreement shows little. RPBE has no dispersion, so it binds large fragments too weakly, to the slab and to each other. A star marks what is adsorbed. Energies are electronic, with no zero-point energy unless they say so. PET-MAD ran with D3 dispersion. The slab is Mo99, with its lowest 45 atoms held, in a cell of 1.67 nm² by 27.5 Å, with a dipole correction. Its k-mesh is 2×2 shifted for structures and 2×2 shifted for energies, which are extrapolated from a Gaussian smearing of 0.2 eV. Each energy had a search for lower electronic states. rev-vdW-DF2's also tested for a magnet, and the other methods have spin only where it found one. In a bond or a structure the slab's atoms are marked (s) and the layer's (l), and z is from the slab's highest atom under the layer alone. Atoms count as bonded within 1.22 times the sum of their covalent radii plus 0.1 Å, and hollows of different stacking aren't told apart. Wavenumbers are with the slab held still, so by the reduced mass the stretch of a bond to one of its atoms is too low, by up to about half where that atom is much the lighter. The layer is held still too, so the stretch of a heavy atom's bond to one of its light atoms can be several times too low. The layer's copies are spectators, and whatever the equation names is added to them. Every structure has that same count, which stay whole on the slab but are arranged anew, and its energy is taken against the layer alone, as its own search arranged it, which needn't be the lowest way. What is added can squeeze the spectators into the rest of a small cell, which can cost more than on a wide face at this coverage. Only a metal atom that is added, bare or in a complex, may bond to spectators, and not if one of its ligands is their like. Any other bond to one counts as another species, and so as another step. Whether such a layer would form, or last at a process's temperature, isn't tested here. Each reactant and product is at its lowest found, in a cell of its own with the whole layer. But Mo(N(CH3)2)4* was sought by landing the free molecule, so a lower form may lie behind a barrier. A path may pass through such a form, and the values still count from the given one.", "the_layer_alone_in_rev-vdW-DF2": {"copies_by_their_bonds": {"O to 3 Mo": 18}}, "search": "The learned potential PET-MAD began 18 scans and 40 guesses with the bonds half made, tried tops in 80 further arrangements of the spectators, and refined the lowest. A further search put DFT's top on the clean face among the spectators. Another search began from a low pose of Mo(N(CH3)2)4* that DFT had relaxed. DFT tried only the lowest few paths, and a lower one may exist. Moves between sites, of the spectators too, are taken to be faster than the step.", "known_errors": ["Against 15 barriers of small molecules on Ru, Rh, Ir and NiAl, derived from measurements (three are those of functionals that match molecular beams, one of them RPBE), the mean absolute error was 0.41 eV (46% of the mean size) in rev-vdW-DF2, 0.50 (55%) in r²SCAN+rVV10, 0.35 (39%) in optB88-vdW and 0.16 (18%) in RPBE. On average rev-vdW-DF2 put the 7 from the gas 0.56 eV (77%) too low, the 5 splittings on the surface 0.29 eV (31%) too low and the 3 recombinations 0.28 eV (22%) too high. In rev-vdW-DF2, 29 differences between them of over 0.2 eV (0.87 on average) were 58% off, and 86% had the right sign. So rev-vdW-DF2 missed our pass mark (0.2 eV and 25%, with differences under 50% off and 85% right in sign). RPBE met it. Trends between faces are barely tested. No measured case had a halogen, a precursor or a large ligand, or was on Mo or a silicide.", "In all 26 whole reactions that were checked against tabulated enthalpies (of metal halides, carbonyls and RuO₄), all four methods put the way from the gaseous precursor to the film too far uphill, by a mean 1.6 to 1.9 eV a molecule (47% to 57% of the mean size). Their spread doesn't show this error, and how it's shared among the steps is unknown.", "That check is of clean faces. Among spectators only two values were checked, water's binding among O on Ru and CO's barrier to burning among O on Rh (with 0.44 of a layer, against the measured 0.5), and the mean absolute error was 0.18 eV (20% of the mean size) in rev-vdW-DF2, 0.33 (37%) in r²SCAN+rVV10, 0.18 (21%) in optB88-vdW and 0.27 (30%) in RPBE. These are too few for a pass.", "A lower arrangement may exist. A fragment that is no step's reactant has seldom had such a start.", "Of 161 random states and tops on covered faces, a search twice as long from another seed found one lower by over 0.1 eV for 29 (18%), by 1.12 eV at most, and only a higher one for 25. It found one for 1 of the 2 that had none.", "In 14 random cases with no spin in the narrower cells, VASP's r²SCAN+rVV10 gave the saddles' heights over their two ends within 0.008 eV of this program's on average (1.0% of their mean size), and 0.04 eV at worst."], "outcome": "The top is a saddle that was converged on DFT's forces, with a negative curvature along its mode. DFT relaxations from its two sides gave the structures before and after it. Those could stop at 0.05 eV/Å, so either may be a shelf and no true minimum.", "top_above_the_reactants_eV": {"covered": {"rev-vdW-DF2": 1.24, "r²SCAN+rVV10": 1.28, "optB88-vdW": 1.35, "RPBE": 1.24, "range": "0.11 eV, 9% of their mean size (0.11 eV without RPBE)"}, "clean": {"rev-vdW-DF2": 0.99, "r²SCAN+rVV10": 1.08, "optB88-vdW": 0.95, "RPBE": 0.64}}, "rise_of_the_top_from_the_clean_face_eV": {"rev-vdW-DF2": 1.96, "r²SCAN+rVV10": 2.16, "optB88-vdW": 1.66, "RPBE": 2.48, "range": "0.82 eV, 40% of their mean size (0.50 eV without RPBE)", "signs": "agree"}, "rates": {"about": "By transition-state theory, at kT/h over the highest in free energy of the top and the two sides, with no tunnelling, diffusion or count of equivalent paths. Where two fragments meet, a constant is per site, and is to be multiplied by both coverages. The adsorbate's atoms vibrate harmonically on a rigid slab, with imaginary modes and those under 50 cm⁻¹ raised to that, which understates the entropy of what is loosely bound. They leave out the layer's own vibrations and the entropy of its arrangements. The products apart have no energy here, so no rise to them is counted.", "°C": [200, 300, 400], "forward": {"rev-vdW-DF2_zero_point_change_to_the_top_eV": -0.17, "rev-vdW-DF2_prefactor_over_the_top_at_300_°C_per_s": "5.7e+12", "log10_rate_constant_per_s": {"rev-vdW-DF2": [1.3, 3.4, 4.8], "r²SCAN+rVV10": [0.9, 3.0, 4.5], "optB88-vdW": [0.1, 2.4, 4.0], "RPBE": [1.3, 3.3, 4.8], "range": [1.2, 1.0, 0.8], "range_without_RPBE": [1.2, 1.0, 0.8]}}}, "in_rev-vdW-DF2": {"apart": {"Mo(N(CH3)2)4*": "Mo to 3 Mo; N to 1 Mo (×3)", "O*": "O to 3 Mo"}, "along_the_path": {"before": {"eV_against_the_top_on_the_structures_mesh": -0.96, "parting_C7–H9_Å": 1.1, "forming_H9–O38_Å": 1.98, "bonded": "Mo to 3 Mo; N to 1 Mo (×3); O to 2 Mo"}, "top": {"eV_against_the_top_on_the_structures_mesh": 0.0, "parting_C7–H9_Å": 1.59, "forming_H9–O38_Å": 1.13, "bonded": "Mo to 3 Mo; N to 1 Mo (×3); O to 2 Mo"}, "after": {"eV_against_the_top_on_the_structures_mesh": -0.57, "parting_C7–H9_Å": 2.66, "forming_H9–O38_Å": 0.98, "bonded": "Mo to 3 Mo; N to 1 Mo (×3); O to 2 Mo"}}, "at_the_top": {"bonds_to_the_slab_Å": {"Mo1–Mo(s)": [2.69, 2.71, 3.1], "N6–Mo(s)": [2.19], "N24–Mo(s)": [2.27], "N33–Mo(s)": [2.15], "O38–Mo(s)": [2.04, 2.06]}, "own_bonds_Å": {"Mo1–N6": 2.07, "C2–N6": 1.48, "N6–C7": 1.43, "Mo1–N15": 2.03, "C11–N15": 1.46, "N15–C16": 1.45, "Mo1–N24": 2.13, "C20–N24": 1.49, "N24–C25": 1.49, "Mo1–N33": 2.17, "C29–N33": 1.48, "N33–C34": 1.48}, "bader_charge_e": -0.83, "bader_charges_e": {"Mo1": 1.41, "C2": 0.27, "N6": -1.12, "C7": 0.11, "C11": 0.32, "N15": -1.04, "C16": 0.34, "C20": 0.27, "N24": -1.08, "C25": 0.26, "C29": 0.28, "N33": -1.08, "C34": 0.28, "O38": -1.06}, "work_function_eV": {"the_layer_alone": 5.27, "with_it": 4.23}, "wavenumbers_cm-1": "848i 58 65 72 76 105 123 140 153 157 176 184 190 205 213 226 232 235 241 246 258 260 263 278 280 295 298 310 315 316 323 355 360 438 446 457 492 499 504 525 538 551 606 857 878 881 924 970 981 1017 1021 1034 1048 1049 1062 1075 1079 1084 1092 1110 1116 1124 1135 1183 1185 1188 1196 1212 1248 1373 1376 1379 1385 1400 1402 1405 1409 1412 1415 1419 1423 1426 1429 1430 1434 1437 1442 1448 1450 1454 1458 2858 2867 2889 2898 2917 2920 2931 2932 2935 2973 2975 2977 2987 2990 2992 3033 3042 3047 3050 3065 3085 3088 3100", "to_the_nearest_spectators_Å": ["H27–O(l) 2.19", "H28–O(l) 2.27", "H35–O(l) 2.28"], "structure_Å": "Mo1 0.00 0.00 2.20; C2 -0.15 -2.96 2.30; H3 0.21 -3.93 1.94; H4 -0.08 -2.95 3.41; H5 -1.19 -2.84 1.99; N6 0.70 -1.89 1.73; C7 2.04 -1.98 2.21; H8 2.14 -2.18 3.28; H9 2.77 -3.30 1.71; H10 2.73 -1.24 1.80; C11 0.52 -0.65 5.10; H12 -0.12 -1.21 5.81; H13 1.19 -0.01 5.71; H14 1.15 -1.36 4.56; N15 -0.30 0.15 4.20; C16 -1.08 1.08 5.00; H17 -1.77 0.55 5.69; H18 -0.41 1.69 5.64; H19 -1.66 1.77 4.39; C20 0.56 2.98 2.67; H21 0.40 2.89 3.76; H22 1.21 3.85 2.49; H23 -0.40 3.18 2.18; N24 1.21 1.75 2.14; C25 2.40 1.51 3.01; H26 2.06 1.38 4.05; H27 3.08 2.38 2.97; H28 2.95 0.63 2.68; C29 -2.80 1.72 2.08; H30 -3.80 1.64 1.64; H31 -2.93 2.06 3.13; H32 -2.23 2.48 1.54; N33 -2.13 0.39 2.02; C34 -2.92 -0.55 2.85; H35 -3.98 -0.51 2.55; H36 -2.86 -0.28 3.91; H37 -2.58 -1.58 2.73; O38 3.32 -4.25 1.41; Mo(s) 0.46 -1.57 -0.43; Mo(s) -1.56 -0.02 -0.01; Mo(s) 0.52 1.46 0.00; Mo(s) 2.35 -5.40 0.03; Mo(s) 4.75 -3.98 -0.04; O(l) 3.90 3.64 1.37; O(l) 3.70 0.91 0.55; O(l) -5.42 -1.73 1.28"}}, "notes": ["Some of the clean face's values are from a cell of another width."], "doubts": ["Some of these results are doubtful; see the notes after them."], "notes_on_the_results": {"doubts": ["In rev-vdW-DF2 1 of 4 starts of Mo(N(CH3)2)4* on the clean face didn't stay as they were. The lowest of those became Mo(N(CH3)2)2* + 2 N(CH3)2*, 1.67 eV below the given state, which may be short-lived."]}, "run_times": ["a search for a fragment's layers with the learned potential PET-MAD (139 atoms): 3,742 s on 16 vCPUs (AMD EPYC).", "anneals by molecular dynamics, and relaxations with a learned potential, and not DFT (117 atoms): 138 s on one shared H100.", "relaxations with a learned potential, and not DFT (117 atoms): 1 s on one shared H100.", "rev-vdW-DF2 relaxation of a slab in our DFT code, 5 runs (117 atoms): 170 to 453 s each on 16 vCPUs (AMD EPYC, Intel Xeon).", "rev-vdW-DF2 single point on a slab in our DFT code, with a search for lower electronic states, 4 runs (117 to 155 atoms): 123 to 977 s each on 16 vCPUs (AMD EPYC, Intel Xeon).", "a search for a fragment's poses with the learned potential PET-MAD (136 atoms): 3,778 s on 16 vCPUs (Intel Xeon).", "a search for a step's saddles with the learned potential PET-MAD, 4 runs (137 to 155 atoms): 1,308 to 4,732 s each on 16 vCPUs (AMD EPYC, Intel Xeon).", "a search for a fragment's poses among spectators with the learned potential PET-MAD (154 atoms): 3,132 s on 16 vCPUs (Intel Xeon).", "rev-vdW-DF2 search for a saddle and its ends in our DFT code, with the learned potential PET-MAD choosing the steps, 4 runs (155 atoms): 1,706 to 4,046 s each on 16 vCPUs (AMD EPYC, Intel Xeon).", "r²SCAN+rVV10 single point on a slab in our DFT code, with a search for lower electronic states, 2 runs (117 to 155 atoms): 564 to 620 s each on 16 vCPUs (AMD EPYC, Intel Xeon).", "optB88-vdW single point on a slab in our DFT code, with a search for lower electronic states, 2 runs (117 to 155 atoms): 92 to 109 s each on 16 vCPUs (AMD EPYC, Intel Xeon).", "RPBE single point on a slab in our DFT code, with a search for lower electronic states, 2 runs (117 to 155 atoms): 69 to 128 s each on 16 vCPUs (AMD EPYC).", "rev-vdW-DF2 force constants of an adsorbate by finite differences in our DFT code, 7 runs (155 atoms): 1,433 to 3,620 s each on 16 vCPUs (AMD EPYC, Intel Xeon)."]}